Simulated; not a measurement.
{"formula": "LaS", "space_group": "P6_3/mmc", "property": "optical response and colour of a metal", "method": {"name": "r²SCAN+rVV10", "program": "dft", "known_error": "In our tests on 21 metals, its reflectance near 633 nm missed the measured one by 4 percentage points in the median, but by 19 to 28 in copper, TiN and AuAl₂, and in an earlier test by 38 in VN."}, "notes": ["The spectrum is that of independent particles, without local fields or spin–orbit coupling. The free electrons' damping isn't calculated, but taken as 0.1 eV. The transitions between bands are smeared by 0.1 eV, and their lifetimes, which would smooth peaks and dips, are left out.", "A reflectance is a flat surface's at normal incidence, and the colour is that of its mirror reflection in daylight. They and ε are means over polarisations. The film is free-standing and has that mean ε, and the sunlight is AM1.5G. The sphere is far smaller than the wavelength, and a value for a range is a mean over photon energy. The dip is the lowest clear local minimum from 390 to 750 nm, and its place is only rough.", "These are the figures of the magnetic order that is given, and can change much with that order. The plasma energy and colour can be far off if the moments are false. r²SCAN+rVV10 misplaces the f levels of La, so the transitions from or to them are unreliable."], "caution": "Some of these results are doubtful; see the notes after them.", "structure": {"cell": {"a": 4.067, "c": 7.147}, "sites": [["La", "2c", "1/3", "2/3", 0.25], ["S", "2a", 0, 0, 0]], "relaxed_in": "r²SCAN+rVV10", "starting_structure": "a calculated one from the Open Quantum Materials Database"}, "values": {"unscreened_plasma_energy_of_free_electrons_eV": null, "polarisation_of_plasmon_and_onset": "none, as they are those of the mean ε", "lowest_plasmon_eV": null, "interband_onset_eV": null, "reflectance_percent": {"450 nm": 15, "550 nm": 29, "633 nm": 47, "650 nm": 49}, "permittivity_at_633_nm": {"ε1": -3.5, "ε2": 8.8}, "dip_in_reflectance": {"wavelength_nm": 460, "reflectance_percent": 15}, "interband_ε2": {"0.5 eV": 4.8, "0.75 eV": 50, "1 eV": 19, "1.25 eV": 14, "1.5 eV": 13, "2 eV": 7.5, "3 eV": 2.4, "5 eV": 5.9}, "plasmonic_quality_−ε1/ε2_at_633_nm": 0.39, "colour_CIELAB": {"L*": 62, "a*": 13, "b*": 26, "C*": 29}, "sunlight_absorbed_by_an_opaque_piece_percent": 57, "daylight_through_a_10_nm_film_percent": 64, "width_of_hyperbolic_range_eV": 0.0, "absorption_of_a_small_sphere_in_water_um2_per_um3": {"400 to 700 nm": 21, "700 to 1350 nm": 10}, "mean_interband_ε2_from_800_to_2500_nm": 22}, "ground_state": {"method": "r²SCAN+rVV10", "program": "dft", "energy_above_hull_meV_per_atom": 65, "magnetic_order": "antiferromagnetic"}, "notes_on_the_results": {"notes": ["In this method it is a semimetal, whose few free carriers depend on how the Fermi level is smeared. Their plasma energy comes out about 1.4 eV (1.4 across c and 1.5 along c), which is too rough to count as a value, and the plasmon gets none either.", "Up to 8 eV, the mean ε₂ of the transitions between bands has local peaks of 49 at 0.8 eV, 5.2 at 3.6 eV, 6.2 at 4.4 eV and 10 at 5.7 eV. It is already over 1 at 0.3 eV, the lowest energy that is looked at, so no onset is given.", "At 633 nm, by axis, ε is −4.9 + 12i across c and −0.61 + 1.7i along c. Depending on the polarisation, it reflects 56% across c and 29% along c, a contrast of 27 points.", "Between 0.5 and 5 eV, a small sphere of it in water absorbs with its most prominent peak at 2.27 eV, where its cross-section for each volume is 32 μm² per μm³ and ε is −1.4 + 4.8i for the polarisation that absorbs most. The sphere's plasmon needs ε₁ near −3.5 and a small ε₂.", "From 0.75 eV to 1.80 eV, ε₁ is negative for one polarisation and positive for another, and that is the widest of several such stretches. But to count as hyperbolic it has to be larger in size than ε₂ in both, and no such range is 0.05 eV wide. Within that stretch it comes nearest at 0.87 eV, where ε is 16 + 20i across c and −44 + 55i along c.", "The remaining notes are on the crystal's structure and ground state.", "The crystal lies 65 meV per atom above another structure of this formula, a measured one (COD 1539531) in space group Fm-3m.", "Only some starts reach its moments, and DFT often gives such a metal moments that the real one lacks, so this one's may not be real."]}, "run_times": {"this_property": ["r²SCAN+rVV10 single point with independent-particle optics (4 atoms, 2,560 k-points, 71 bands, k·p interpolation between the k-points, spin-polarised): 65 s on 16 vCPUs (Intel Xeon)."]}}